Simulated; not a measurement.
{"formula": "Ca3Mn2V3O12", "space_group": "Ia-3d", "property": "Bader charges", "method": {"name": "r²SCAN+U (U = 1.7 eV on Mn and 1 eV on V), with Bader's analysis of the density", "program": "our DFT code", "known_error": "In our tests on over 100 crystals, our DFT code's and VASP's mean charges of an element differed by 0.01 e in the median, and by about 0.3 e at most, in perchlorates, where our DFT code's match a calculation with all the electrons."}, "notes": ["A Bader charge is not an oxidation state: in a salt it's usually smaller, and in an alloy it also counts how the atoms share the space.", "Our own script averages the atoms' charges, and gives any maximum of the density on a bond between two like atoms of a non-metal or metalloid to those atoms.", "Electrons between the atoms, as in an electride, count as an atom's unless the density has a maximum there.", "The remaining notes are on the crystal's structure and ground state.", "r²SCAN+U can choose the wrong magnetic order, or give one to a crystal that really has none."], "caution": "The crystal's structure or ground state is in some doubt; see the notes after the results.", "values": {"mean_charges_e": {"Ca": 1.63, "Mn": 1.63, "V": 2.19, "O": -1.23}, "mean_basin_volumes_Å3": {"Ca": 11.6, "Mn": 9.2, "V": 7.8, "O": 14.1}}, "structure": {"cell": {"a": 12.525}, "sites": [["Ca", "24c", 0.125, 0, 0.25], ["Mn", "16a", 0, 0, 0], ["V", "24d", 0.375, 0, 0.25], ["O", "96h", 0.0359, 0.0549, 0.6574]], "relaxed_in": "r²SCAN+U (U = 1.7 eV on Mn and 1 eV on V)", "starting_structure": "a guess, made by putting other elements into another crystal's structure, and relaxing or resizing it with learned potentials"}, "ground_state": {"method": "r²SCAN+U", "program": "our DFT code", "energy_above_hull_meV_per_atom": 0, "magnetic_order": "ferromagnetic", "kind_of_order_is_decided_in_this_method": false}, "notes_on_the_results": {"notes": ["The remaining notes are on the crystal's structure and ground state.", "The magnetic order is undecided, since a search that included doubled cells couldn't be completed, and an order in one may lie lower.", "The V ions lie on a symmetry axis and, by a rough count from the net moment, may have their d level partly filled. Uniform strains that split it led to no clearly lower state, but no run started from a Jahn–Teller distortion that alternates from ion to ion. So r²SCAN+U could have missed a gap that needs such a distortion, or an order of the orbitals or charges.", "The ground state's Fermi level lies about 0.2 eV above a gap of about 1.2 eV, with 4 electrons between them for every 80 atoms.", "The crystal comes out as a metal with its U, which suits insulators: a U favours moments, and an order of charges or orbitals that would open a gap can be missed."]}, "run_times": {"this_property": ["Our DFT code, r²SCAN+U single point with Bader charges (80 atoms, 5×5×5 k-mesh, spin-polarised): 4.4 min on 16 vCPUs (Intel Xeon)."]}}